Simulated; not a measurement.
{"formula": "Sr2Zn2Sb3", "space_group": "C2/m", "property": "effective masses", "method": {"name": "r²SCAN+rVV10 without spin–orbit coupling or phonons, as the bare bands' conductivity masses, averaged over each edge's carriers at 300 K", "program": "The DFT code and BoltzTraP2 26.3.1"}, "notes": ["A carrier's mass is the harmonic mean over directions.", "The distance to the next band is the least at one k-point, among the states within 0.1 eV of the edge.", "Spin–orbit coupling on its heavy atoms can change the masses markedly.", "Coordinates of k are in the reciprocal axes of the conventional cell.", "The remaining notes are on the crystal's structure and ground state.", "The ground state's two gaps alone don't show whether spin–orbit coupling has inverted the bands."], "caution": "Some of these results are doubtful; see the notes after them.", "structure": {"cell": {"a": 17.222, "b": 4.567, "c": 12.651, "beta": 126.65}, "sites": [["Sr", "4i", 0.1003, 0, 0.4426], ["Sr", "4i", 0.2384, 0, 0.8426], ["Zn", "4i", 0.0924, 0, 0.154], ["Zn", "4i", 0.4611, 0, 0.1914], ["Sb", "4i", 0.1068, 0, 0.9535], ["Sb", "4i", 0.3453, 0, 0.6989], ["Sb", "4i", 0.4162, 0, 0.3673]], "relaxed_in": "r²SCAN+rVV10", "starting_structure": "a calculated one, made by putting other elements into a structure from the Materials Project or the Crystallography Open Database and relaxing it with the learned potential PET-OMat"}, "values": {"electron_mass_mₑ": 0.26, "electron_masses_by_direction_mₑ": {"along b": 0.13, "at 11° from the normal to the ab plane": 0.37, "at 11° from a": 1.2}, "electron_density_of_states_mass_mₑ": 0.64, "effective_density_of_conduction_states_at_300_K_per_cm3": 1.3e+19, "conduction_bottom_at": "near k = (0.61, 0, 0.04)", "distance_to_the_next_conduction_band_eV": 0.07, "hole_mass_mₑ": 0.32, "hole_masses_by_direction_mₑ": {"along b": 0.14, "at 19° from the normal to the ab plane": 0.5, "at 19° from a": 2.9}, "hole_density_of_states_mass_mₑ": 0.8, "effective_density_of_valence_states_at_300_K_per_cm3": 1.8e+19, "valence_top_at": "near k = (0.34, 0, 0.23)", "distance_to_the_next_valence_band_eV": 0.33}, "ground_state": {"method": "r²SCAN+rVV10", "program": "dft", "energy_above_hull_meV_per_atom": 0, "magnetic_order": "none"}, "notes_on_the_results": {"notes": ["The gap of these bands, 0.11 eV, is well under HSE06's with spin–orbit coupling, 0.30, so a light band's mass is probably too light.", "The remaining notes are on the crystal's structure and ground state.", "In r²SCAN+rVV10, a gap as narrow as this crystal's is often half the real one, or less."], "on_the_method": {"known_error": "These bands' gap is far from HSE06's, which our tests don't cover, and a light band's mass can then be off by a factor of two or more."}}, "run_times": {"this_property": ["r²SCAN+rVV10 single point with band energies, 7 runs (14 atoms, 81 k-points): from 8 s (bands at 2 k-points) to 31 s (bands at 320 k-points) on 16 vCPUs (AMD EPYC), summing to 2.3 min.", "BoltzTraP2, band interpolation and Boltzmann transport (14 atoms, 5 bands, 629 irreducible k-points): 17 s on 4 vCPUs (Intel Xeon).", "Together these used 38 vCPU-minutes."]}}